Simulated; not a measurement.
{"formula": "Li2PuSe3", "space_group": "C2/m", "property": "effective masses", "method": {"name": "r²SCAN without spin–orbit coupling or phonons, as the bare bands' conductivity masses, averaged over each edge's carriers at 300 K", "program": "The DFT code and BoltzTraP2 26.3.1", "known_error": "We have no test on magnets or on bands as narrow as its electrons', whose masses depend strongly on the functional, and whose real carriers often hop as small polarons."}, "notes": ["A carrier's mass is the harmonic mean over directions.", "The distance to the next band is the least at one k-point, among the states within 0.1 eV of the edge.", "The moments are held in their order, which a real crystal may have lost at 300 K. Another order, even of nearly the same energy, can halve or double a heavy mass.", "Values are capped at 50 mₑ. A heavier mass is only rough, and the interpolation's noise can make it far too light.", "In reality an actinide's 5f bands are much changed by spin–orbit coupling and by correlation, which are left out, so the figures for any edge that is made of them are only a rough guide.", "The remaining notes are on the crystal's structure and ground state.", "A partly filled 5f shell has several states in r²SCAN, and a calculation can end in one that is up to 0.1 eV per atom above the lowest, with another gap and another ranking of the magnetic orders.", "r²SCAN puts the filled 5f levels of plutonium too high and the empty ones too low, so the real gap may be much wider than r²SCAN's.", "r²SCAN can choose the wrong magnetic order, or give one to a crystal that really has none."], "caution": "Some of these results are doubtful; see the notes after them.", "structure": {"cell": {"a": 6.971, "b": 12.252, "c": 6.809, "beta": 110.22}, "sites": [["Li", "2a", 0, 0, 0], ["Li", "2d", 0, 0.5, 0.5], ["Li", "4g", 0, 0.3309, 0], ["Pu", "4h", 0, 0.166, 0.5], ["Se", "4i", 0.2424, 0, 0.7531], ["Se", "8j", 0.2488, 0.17, 0.2519]], "relaxed_in": "r²SCAN", "starting_structure": "a calculated one from the Open Quantum Materials Database"}, "values": {"electron_mass_mₑ": 14, "electron_masses_by_direction_mₑ": {"along a": 6.1, "along b": 22, "normal to the ab plane": "over 50"}, "electron_density_of_states_mass_mₑ": 11, "effective_density_of_conduction_states_at_300_K_per_cm3": 8.6e+20, "distance_to_the_next_conduction_band_of_its_spin_eV": 0.0, "hole_mass_mₑ": 2.1, "hole_masses_by_direction_mₑ": {"along b": 0.79, "along a": 5.5, "normal to the ab plane": 46}, "hole_density_of_states_mass_mₑ": 4.1, "effective_density_of_valence_states_at_300_K_per_cm3": 2e+20, "distance_to_the_next_valence_band_of_its_spin_eV": 0.06}, "ground_state": {"method": "r²SCAN", "program": "dft", "energy_above_hull_meV_per_atom": 18, "magnetic_order": "antiferromagnetic", "kind_of_order_is_decided_in_this_method": false}, "notes_on_the_results": {"notes": ["Electrons: 6.07 mₑ along a, 22.3 along b and 130 normal to the ab plane, with a harmonic mean of 13.8. Their density-of-states mass, with all bands and valleys, is 10.6 mₑ. At the edge's own wavevector, the next band of its spin lies 0.14 eV higher. Among the states within 0.1 eV of the edge, that vertical distance falls to zero.", "The gap of these bands, 0.46 eV, is well under HSE06's, 1.17, so their edges may be other states than the real ones, or have other shapes.", "The magnetic cell is twice as large as the crystal's primitive cell. That folds the bands, so the next band can be the same one, brought from another wavevector.", "The remaining notes are on the crystal's structure and ground state.", "The ground state's moments on plutonium are the spins alone, without the orbital moments that spin–orbit coupling brings. The real moments on plutonium, and their order, may be quite different, or they may vanish.", "The magnetic order is undecided, since the lowest states are too close to rank with confidence.", "The gap depends on the order: in r²SCAN and on the same k-points, another state, with a net moment of 4.0 μB per formula unit, has a gap that is 0.17 eV narrower.", "The ground state's band edges weren't searched for again with spin–orbit coupling, so its gap with that may be too wide."]}, "run_times": {"this_property": ["r²SCAN single point with band energies, 6 runs (24 atoms, 96 k-points, spin-polarised): from 2.6 min (bands at 34 k-points) to 18 min (bands at 248 k-points) on 16 vCPUs (Intel Xeon), summing to 58 min.", "BoltzTraP2, band interpolation and Boltzmann transport (24 atoms, 20 bands, 709 irreducible k-points): 29 s on 4 vCPUs (Intel Xeon).", "Together these used 15 vCPU-hours."]}}